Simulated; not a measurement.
{"formula": "Rb2W3O9(TeO3)", "space_group": "P31c", "property": "relaxed structure and formation energy", "method": {"name": "r²SCAN", "program": "our DFT code", "known_error": "On oxides and halides in our tests, it missed measured formation enthalpies by 0.07 eV per atom and volumes by 1% on average. Its competing phases and elements may have used any of our builds. Put on one zero, their energies agreed within 0.13 meV per atom in nine of ten, but about one magnetic run in fifty ended in another state."}, "notes": ["The values with spin–orbit coupling rest on a further run, with no atom moved. All the others leave it out. In our tests on six compounds, our DFT code and VASP differed by 0.01 eV per atom on average in the coupling's effect on the formation energy.", "The hull is built from a list of measured and predicted phases of these elements, in the same method. Most of those were relaxed by a learned potential and then loosely by DFT, which in a few left the potential's cell as it was.", "In our tests the cohesive energies of 22 transition metals missed by 0.4 eV per atom on average, and a compound carries its elements' errors in proportion.", "A label such as Rb1 counts that element's sites, in the structure's order.", "The formation energy is relative to bcc Rb, bcc W, trigonal Te and O₂ molecules.", "In a wide-gap oxide of Ti, V, Nb, Ta, Mo or W, the gap in r²SCAN is typically 0 to 15% below the measured edge of absorption, by our tests.", "With spin–orbit coupling a gap in r²SCAN is usually too narrow, so it needn't be nearer the real one than the gap without."], "caution": "Some of these results are doubtful; see the notes after them.", "values": {"formation_energy_eV_per_atom": -2.172, "energy_above_hull_meV_per_atom": 0, "cohesive_energy_eV_per_atom": 5.6, "band_gap_eV": 3.22, "gap_is_direct": true, "least_direct_gap_eV": 3.22, "density_g_per_cm3": 6.11, "volume_Å3_per_atom": 15.73, "magnetic_order": "none", "formation_energy_with_spin_orbit_eV_per_atom": -2.159, "band_gap_with_spin_orbit_eV": 3.01, "least_direct_gap_with_spin_orbit_eV": 3.03, "dimensions_of_bonding": 3, "is_polar": true, "nearest_neighbours_Å": {"W–O": 1.74, "Te–O": 1.89, "Rb–O": 2.91}, "neighbours": {"Rb1": "9 O (3 at 2.95, 3 at 3.39 and 3 at 3.63 Å) [6 more O at 3.77 to 3.81 Å]", "Rb2": "9 O (3 at 2.91, 3 at 3.10 and 3 at 3.44 Å) [6 more O at 3.68 to 3.70 Å]", "W": "6 O at 1.74 to 2.11 Å [WO₆ octahedron, uneven bonds, angles 81 to 100°]", "Te": "3 O at 1.89 Å [TeO₃ trigonal pyramid]", "O1 and O2": "2 W at 1.83 to 2.04 Å (137 to 150° apart) and 2 Rb at 3.10 to 3.63 Å", "O3": "1 Te at 1.89 Å, 1 W at 2.11 Å (Te–O–W 132°) and 1 Rb at 2.95 Å", "O4": "1 W at 1.74 Å and 1 Rb at 2.91 Å"}, "shortest_distances_of_other_pairs_Å": {"W–W": 3.61}, "lowest_mixture_of_other_formulas": [{"formula": "Rb2W4O13", "space_group": "P1", "share_of_atoms": 0.528, "formation_energy_eV_per_atom": -2.375, "structure_is_by_analogy": true}, {"formula": "Rb2W2O7", "space_group": "P2_1/c", "share_of_atoms": 0.306, "formation_energy_eV_per_atom": -2.39, "structure_is_from": "the Materials Project"}, {"formula": "TeO2", "space_group": "P4_32_12", "share_of_atoms": 0.167, "formation_energy_eV_per_atom": -1.056, "structure_is_from": "the Materials Project"}], "energy_above_that_mixture_meV_per_atom": -12}, "measured": ["Measured at an unlisted temperature: a = 7.298 Å and c = 12.064 Å (Goodey et al., Journal of Solid State Chemistry 175, 3, 2003; COD 1533425). The relaxed volume is 1.7% larger. In the measured cell, the relaxed fractional coordinates put the farthest atom 0.36 Å from its measured place.", "Measured: volume 15.46 Å³/atom (diffraction)."], "structure": {"cell": {"a": 7.315, "c": 12.216}, "sites": [["Rb", "2b", "1/3", "2/3", 0], ["Rb", "2b", "1/3", "2/3", 0.3826], ["W", "6c", 0.1452, 0.339, 0.7137], ["Te", "2a", 0, 0, 0.4549], ["O", "6c", 0.0881, 0.5487, 0.7534], ["O", "6c", 0.1273, 0.248, 0.2033], ["O", "6c", 0.1322, 0.2616, 0.8811], ["O", "6c", 0.1941, 0.3932, 0.5743]], "relaxed_in": "r²SCAN", "before_relaxation": {"source": "a measured one from the Crystallography Open Database", "space_group": "P31c", "cell": {"a": 7.298, "c": 12.064}, "sites": [["Rb", "2b", "1/3", "2/3", 0], ["Rb", "2b", "1/3", "2/3", 0.3684], ["W", "6c", 0.1441, 0.3393, 0.6812], ["Te", "2a", 0, 0, 0.4313], ["O", "6c", 0.075, 0.539, 0.7151], ["O", "6c", 0.121, 0.255, 0.1671], ["O", "6c", 0.124, 0.252, 0.8531], ["O", "6c", 0.185, 0.378, 0.5411]]}}, "notes_on_the_results": {"notes": ["DFT reaches this structure both by itself and after a learned potential has taken the relaxation's first steps. No distortion of lower symmetry was looked for, except any that an order of spins or orbitals brings, so the crystal may be unstable against one.", "The crystal's relaxation moved far from the starting structure.", "Through its 6 O, W shares corners with 4 W (W–O–W 137 to 150°) and 1 Te. Through its 3 O, Te shares corners with 3 W. That count leaves out Rb.", "Another structure of this formula, one from the Materials Project in space group P6_3mc, lies 4 meV per atom above the crystal, which counts as a tie, and has nearly the same volume.", "The relaxed crystal is itself among the listed phases, one from the Materials Project, and the Materials Project or the COD lists a sample in its space group.", "No moments survive from a start with parallel spins.", "The band gap is direct, at a point near k = (0.33, 0.33, 0.43). Here k is in the reciprocal axes of the conventional cell.", "Its band edges weren't searched for again with spin–orbit coupling, so its gap with that may be too wide."]}, "run_times": {"relaxation_and_ground_state": ["The learned potential PET-MAD, first guess at the structure, which DFT may not use (36 atoms): 12 s on 4 vCPUs (Intel Xeon).", "Our DFT code, r²SCAN single point, 3 runs (36 atoms): from 12 s (75 k-points) to 17 s (32 k-points, spin-polarised) on 16 vCPUs (AMD EPYC), summing to 45 s.", "Our DFT code, r²SCAN single point (36 atoms, 12 k-points): 14 s on 4 vCPUs (AMD EPYC).", "Our DFT code, r²SCAN relaxation, 2 runs (36 atoms): 21 s (32 k-points, 7 steps) and 22 s (18 k-points, 10 steps) on 16 vCPUs (AMD EPYC).", "Our DFT code, r²SCAN single point with band energies, 2 runs (36 atoms, 32 k-points): 18 s (bands at 16 k-points) and 22 s (bands at 25 k-points) on 16 vCPUs (AMD EPYC).", "Our DFT code, r²SCAN+SOC single point with band energies (36 atoms, 12 k-points, bands at 10 k-points): 32 s on 16 vCPUs (AMD EPYC).", "Together these used 44 vCPU-minutes."]}}